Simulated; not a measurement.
{"formula": "NbVIr6", "space_group": "P-6m2", "property": "electric field gradients and quadrupole couplings", "method": {"name": "r²SCAN", "program": "dft", "known_error": "These runs use's own PAW data, which differ from the ground state's."}, "notes": ["The gradients are for atoms at rest. Vzz is the tensor's principal value of largest size. A coupling is the size of eQVzz/h, for the isotope's tabulated quadrupole moment Q (Stone, IAEA, INDC(NDS)-0833, 2021). A site's number counts its element's sites in the structure's order.", "Spin–orbit coupling is left out, which can move the gradients at and beside Ir. In our tests it moved some heavy elements' by next to nothing, and Bi's in Bi₂Se₃ by over half."], "caution": "Some of these results are doubtful; see the notes after them.", "values": {"sites": {"Nb": {"Vzz_1e21_V_per_m2": -3.37, "asymmetry": 0.0, "isotope": "93Nb", "quadrupole_coupling_size_MHz": 26.1, "highest_NQR_line_MHz": 4.34}, "V": {"Vzz_1e21_V_per_m2": -1.59, "asymmetry": 0.0, "isotope": "51V", "quadrupole_coupling_size_MHz": 2.0, "highest_NQR_line_MHz": 0.43}, "Ir1": {"Vzz_1e21_V_per_m2": -7.43, "asymmetry": 0.56, "Vzz_axis": "along c", "isotope": "191Ir", "quadrupole_coupling_size_MHz": 147, "highest_NQR_line_MHz": 76.9}, "Ir2": {"Vzz_1e21_V_per_m2": -10.3, "asymmetry": 0.53, "Vzz_axis": "along c", "isotope": "191Ir", "quadrupole_coupling_size_MHz": 203, "highest_NQR_line_MHz": 106}}}, "structure": {"cell": {"a": 5.49, "c": 4.391}, "sites": [["Nb", "1a", 0, 0, 0], ["V", "1d", "1/3", "2/3", 0.5], ["Ir", "3j", 0.4988, 0.5012, 0], ["Ir", "3k", 0.8303, 0.1697, 0.5]], "relaxed_in": "r²SCAN", "starting_structure": "a calculated one from the Open Quantum Materials Database"}, "ground_state": {"method": "r²SCAN", "program": "dft", "energy_above_hull_meV_per_atom": 24, "magnetic_order": "none"}, "notes_on_the_results": {"notes": ["By Löwdin's projections in the DFT code, Ir1's d orbitals hold 7.88 electrons, and dxy + dx²−y² − (dxz + dyz)/2 − dz² is 0.00, with z along the axis of Vzz; Ir2's d orbitals hold 7.87 electrons, and dxy + dx²−y² − (dxz + dyz)/2 − dz² is 0.00, with z along the axis of Vzz. These counts move charge from anions to cations, so they compare only between sites with like neighbours, and to about 0.03 electron. A positive imbalance makes Vzz more positive, but uneven p orbitals, which aren't counted, often outweigh it.", "The gradient at Ir1 and Ir2 is less sure than the known error says.", "At Nb and V, a coarser mesh of k-points may change the gradient by up to a quarter, or by 0.04 × 10²¹ V/m² where it is small."]}, "run_times": {"this_property": ["r²SCAN single point with electric field gradients (8 atoms, 4,275 k-points): 2.2 min on 4 vCPUs (Intel Xeon).", "r²SCAN single point with electric field gradients on a coarser k-mesh as a check (8 atoms, 2,160 k-points): 91 s on 4 vCPUs (Intel Xeon).", "r²SCAN single point (8 atoms, 891 k-points): 27 s on 4 vCPUs (AMD EPYC).", "Together these used 17 vCPU-minutes."]}}